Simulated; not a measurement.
{"title": "The residual resistivity of W (bcc) with Sn on sites of W, 3.0 for each 100 of all its sites", "composition, at.%": {"W": 97.0, "Sn": 3.0}, "the perfect crystal": "W (bcc), Im-3m (229)", "series": ["The residual resistivity of W (bcc) with Sn on sites of W", "The residual resistivity of W (bcc) with defects, about 3 for each 100 of all the crystal's sites", "The residual resistivity of metals with Sn on sites of the host, about 3 for each 100 of all the crystal's sites"], "method": "The Kubo–Greenwood formula, summed by our own script on the levels and velocities of plane-wave PAW DFT in VASP 6.6.1, in r²SCAN, PBEsol and LDA, all on structures that PBEsol relaxed at 400 eV on 2×2×2 k-points. Each method has one self-consistent run on each cell, on 8 other inequivalent k-points, at 400 eV, with a Gaussian smearing of 0.1 eV and the PBE PAW datasets Sn and W. The runs have no spin, and no moments were tried. A periodic cell conducts perfectly by itself, so each one's conductivity, as a mean over directions, was summed with an added scattering rate η of 0.1 to 0.5 eV (a Lorentzian's half width), and fitted to 1/(ρ + aη) + cη. The result is the cells' mean ρ, and the extrapolation is our own. The atoms are at rest, so it leaves out phonons, as well as grain boundaries, surfaces, spin–orbit coupling and localisation beyond the cell.", "structures found by": "Three supercells of different shapes each had 200 W sites. In each, 6 random W atoms were replaced by Sn. Each cell was shaken and relaxed on the learned potential PET-MAD, and PBEsol then relaxed its atoms and its cell. The disorder is frozen in, and wasn't annealed. We didn't calculate whether the crystal would hold so much, or would hold it in this form, so a real film may instead have other defects, clusters or a second phase.", "our tests": "We compared about 680 of our results with about 3 defects for each 100 sites, in PBEsol, with the dilute limit by another method and program, which they needn't match exactly. In hosts with ample carriers, about 530 defects with no spin gave a median of 0.99 times that limit, with four fifths between 0.78 and 1.22 times, and all between 0.3 and 2.5. Another 70 weak scatterers, whose limit is under 5 µΩ·cm, gave 0.8 to 2.3 times, and 34 that were run with spin 0.2 to 1.9. In semimetals and other hosts with few carriers, 46 gave 0.1 to 3.3 times. That leaves out the cases that we call unresolved and ten whose guests lay in another place, and no larger amount was compared. The functionals share these errors, so their spread is no bound on them.", "lab check": "This method narrowly passed its lab check on crystals. r²SCAN (or PBEsol, for three with moments) was off by a factor of 1.32 on average, where our limit for passing is 1.35, against the measured residual resistivities of 21 crystals with 2 to 26% of vacancies or solutes. It gave 0.6 to 1.3 times the measured value, but 3.5 times for one nitride whose perfect crystal is unstable. It put in the right order all ten pairs that differ only in amount, and whose measured values differ by over 20%. None had interstitials or exchanged atoms, and none was of NiAl, TiN, Ru, Mo, Rh or Ir.", "doubts": ["Spin–orbit coupling, which these values lack, raised the resistivity of a lone defect of their sort by 48% in our other runs."], "results": {"r²SCAN": {"the residual resistivity, in µΩ·cm": 32.0, "the same from each cell alone, µΩ·cm": [34.9, 25.9, 35.1], "the same from η of 0.2 to 0.6 eV, µΩ·cm": 35.7, "the same for the perfect crystal, which should give zero, µΩ·cm": 0.1, "states at the Fermi level, per eV and atom": 0.37, "the perfect crystal's states there": 0.4}, "PBEsol": {"the residual resistivity, in µΩ·cm": 26.5, "the same from each cell alone, µΩ·cm": [27.9, 25.3, 26.3], "the same from η of 0.2 to 0.6 eV, µΩ·cm": 29.8, "the same for the perfect crystal, which should give zero, µΩ·cm": 0.1, "states at the Fermi level, per eV and atom": 0.43, "the perfect crystal's states there": 0.44}, "LDA": {"the residual resistivity, in µΩ·cm": 24.7, "the same from each cell alone, µΩ·cm": [25.4, 24.6, 24.1], "the same from η of 0.2 to 0.6 eV, µΩ·cm": 27.8, "the same for the perfect crystal, which should give zero, µΩ·cm": 0.1, "states at the Fermi level, per eV and atom": 0.44, "the perfect crystal's states there": 0.45}}, "the methods' range, as % of their mean": 26, "the resistivity over the number of defects for each 100 of all the sites, µΩ·cm": {"r²SCAN": 11, "PBEsol": 8.8, "LDA": 8.2}, "each element's rough share of the states at the Fermi level within the atoms' spheres, in r²SCAN, %": {"W": 99, "Sn": 1}, "the relaxed cells, in PBEsol": {"density, g/cm³": 19.3, "the perfect crystal's density, g/cm³": 19.7, "swelling over the perfect crystal with as many sites, % by volume (unsure by 0.5 points or more)": 0.7, "the largest principal strain of any cell against the perfect crystal, at equal volumes, % (unsure by up to 2 points)": 0.1, "rms move of the atoms from their sites, Å": 0.03, "shortest and typical distance from an atom of the first element to the nearest of the second, Å": {"Sn–Sn": [2.87, 5.35], "Sn–W": [2.73, 2.78], "W–W": [2.61, 2.71]}}, "the first cell": {"vectors, Å": [[-3.147, -6.301, -12.609], [3.148, -12.604, 6.306], [-14.186, -1.578, 4.736]], "atoms, Å": [["Sn", -7.88, -11.03, -4.73], ["Sn", -9.46, -15.75, 0.01], ["Sn", -4.73, -11.03, 1.58], ["Sn", -12.61, -6.3, 3.16], ["Sn", -9.5, -3.19, 3.2], ["Sn", -7.84, -1.54, 1.54], ["W", -9.5, -18.88, -3.12], ["W", -7.88, -17.33, -4.74], ["W", -6.3, -15.75, -6.3], ["W", -6.26, -18.87, -3.12], ["W", -4.71, -17.32, -4.72], ["W", -3.15, -15.75, -6.3], ["W", -1.58, -14.18, -7.88], ["W", -1.57, -17.33, -4.73], ["W", -14.19, -14.18, -4.71], ["W", -12.61, -12.61, -6.28], ["W", -14.19, -17.33, -1.57], ["W", -12.62, -15.76, -3.15], ["W", -11.04, -14.19, -4.73], ["W", -9.49, -12.65, -6.33], ["W", -7.86, -11.03, -7.87], ["W", -6.29, -9.45, -9.46], ["W", -4.73, -7.88, -11.02], ["W", -12.62, -18.91, 0.01], ["W", -11.08, -17.35, -1.6], ["W", -9.46, -15.76, -3.14], ["W", -7.88, -14.19, -4.73], ["W", -6.26, -12.64, -6.33], ["W", -4.72, -11.03, -7.88], ["W", -3.15, -9.45, -9.44], ["W", -7.84, -17.35, -1.6], ["W", -6.3, -15.75, -3.15], ["W", -4.72, -14.18, -4.73], ["W", -3.14, -12.6, -6.3], ["W", -1.57, -11.03, -7.89], ["W", -4.71, -17.33, -1.57], ["W", -3.15, -15.75, -3.15], ["W", -1.57, -14.18, -4.72], ["W", -0.01, -15.75, -3.15], ["W", -15.77, -9.45, -6.27], ["W", -14.23, -7.85, -7.83], ["W", -14.18, -11.03, -4.7], ["W", -12.62, -9.44, -6.29], ["W", -11.0, -7.85, -7.84], ["W", -14.19, -14.18, -1.57], ["W", -12.62, -12.61, -3.14], ["W", -11.03, -11.03, -4.71], ["W", -9.49, -9.42, -6.32], ["W", -7.86, -7.87, -7.88], ["W", -6.29, -6.3, -9.45], ["W", -12.61, -15.76, 0.01], ["W", -11.07, -14.15, -1.6], ["W", -9.5, -12.64, -3.12], ["W", -6.26, -9.42, -6.34], ["W", -4.72, -7.88, -7.88], ["W", -3.14, -6.3, -9.46], ["W", -11.07, -17.37, 1.62], ["W", -7.84, -14.15, -1.6], ["W", -6.26, -12.64, -3.12], ["W", -4.73, -11.02, -4.72], ["W", -3.14, -9.46, -6.3], ["W", -1.58, -7.87, -7.87], ["W", -7.84, -17.37, 1.62], ["W", -6.31, -15.77, 0.0], ["W", -4.71, -14.19, -1.58], ["W", -3.14, -12.6, -3.16], ["W", -1.58, -11.03, -4.73], ["W", -3.15, -15.76, 0.01], ["W", -1.57, -14.18, -1.58], ["W", -0.01, -12.6, -3.15], ["W", 0.0, -15.76, 0.0], ["W", -14.18, -7.89, -4.71], ["W", -12.61, -6.29, -6.28], ["W", -14.19, -11.03, -1.57], ["W", -12.62, -9.46, -3.15], ["W", -11.04, -7.88, -4.72], ["W", -9.45, -6.3, -6.29], ["W", -12.62, -12.6, 0.01], ["W", -11.04, -11.02, -1.56], ["W", -9.49, -9.41, -3.11], ["W", -7.87, -7.88, -4.72], ["W", -6.3, -6.29, -6.3], ["W", -4.72, -4.73, -7.88], ["W", -12.62, -15.75, 3.17], ["W", -11.08, -14.14, 1.62], ["W", -9.47, -12.61, 0.01], ["W", -7.88, -11.02, -1.59], ["W", -6.26, -9.42, -3.12], ["W", -4.71, -7.87, -4.73], ["W", -3.15, -6.31, -6.3], ["W", -9.46, -15.76, 3.15], ["W", -7.85, -14.15, 1.62], ["W", -6.34, -12.64, -0.03], ["W", -4.72, -11.03, -1.56], ["W", -3.14, -9.45, -3.16], ["W", -1.58, -7.88, -4.73], ["W", -6.3, -15.76, 3.16], ["W", -4.72, -14.17, 1.58], ["W", -3.11, -12.64, -0.04], ["W", -1.56, -11.03, -1.58], ["W", -14.18, -11.04, 1.58], ["W", -1.57, -14.19, 1.57], ["W", 0.01, -12.6, 0.0], ["W", 1.57, -14.17, 1.58], ["W", -15.77, -6.31, -3.15], ["W", -14.19, -7.88, -1.58], ["W", -12.61, -6.31, -3.13], ["W", -12.61, -9.46, 0.0], ["W", -11.03, -7.87, -1.58], ["W", -9.45, -6.3, -3.15], ["W", -7.86, -4.72, -4.73], ["W", -12.61, -12.59, 3.16], ["W", -11.03, -11.03, 1.58], ["W", -9.46, -9.47, 0.01], ["W", -7.88, -7.87, -1.57], ["W", -6.3, -6.3, -3.14], ["W", -4.72, -4.73, -4.72], ["W", -11.04, -14.18, 4.74], ["W", -9.47, -12.6, 3.17], ["W", -7.88, -11.02, 1.58], ["W", -6.35, -9.41, -0.03], ["W", -4.72, -7.87, -1.58], ["W", -3.16, -6.31, -3.15], ["W", -1.58, -4.73, -4.74], ["W", -9.48, -15.75, 6.29], ["W", -7.89, -14.18, 4.73], ["W", -6.34, -12.64, 3.18], ["W", -3.11, -9.41, -0.04], ["W", -1.58, -7.88, -1.58], ["W", -4.72, -14.18, 4.73], ["W", -3.12, -12.65, 3.18], ["W", -1.58, -11.03, 1.58], ["W", 0.0, -9.46, 0.0], ["W", -1.56, -14.18, 4.72], ["W", 0.01, -12.61, 3.15], ["W", 1.57, -11.03, 1.57], ["W", -14.18, -4.73, -1.57], ["W", -14.22, -7.91, 1.54], ["W", -12.61, -6.3, 0.01], ["W", -11.03, -4.73, -1.59], ["W", -12.62, -9.45, 3.16], ["W", -11.0, -7.92, 1.54], ["W", -9.45, -6.32, -0.01], ["W", -7.88, -4.74, -1.59], ["W", -6.3, -3.16, -3.16], ["W", -11.04, -11.04, 4.73], ["W", -9.47, -9.45, 3.15], ["W", -7.88, -7.87, 1.58], ["W", -6.3, -6.3, 0.0], ["W", -4.72, -4.73, -1.58], ["W", -3.16, -3.15, -3.15], ["W", -11.05, -14.17, 7.88], ["W", -9.48, -12.6, 6.31], ["W", -7.89, -11.03, 4.74], ["W", -6.35, -9.42, 3.2], ["W", -4.72, -7.89, 1.57], ["W", -3.16, -6.29, 0.0], ["W", -1.57, -4.73, -1.58], ["W", -7.92, -14.14, 7.85], ["W", -6.34, -12.56, 6.27], ["W", -4.73, -11.02, 4.71], ["W", -3.11, -9.42, 3.19], ["W", -1.57, -7.87, 1.58], ["W", -0.04, -6.34, 0.04], ["W", -3.1, -12.55, 6.27], ["W", -1.56, -11.02, 4.73], ["W", 0.01, -9.46, 3.15], ["W", 0.01, -12.6, 6.3], ["W", 1.57, -11.03, 4.73], ["W", -14.23, -4.69, 1.54], ["W", -11.04, -4.73, 1.5], ["W", -9.49, -3.19, -0.04], ["W", -12.61, -9.46, 6.32], ["W", -11.0, -7.93, 4.78], ["W", -9.47, -6.3, 3.16], ["W", -7.84, -4.76, 1.54], ["W", -6.26, -3.18, -0.04], ["W", -11.03, -11.03, 7.89], ["W", -9.46, -9.46, 6.31], ["W", -7.88, -7.89, 4.74], ["W", -6.31, -6.31, 3.15], ["W", -4.71, -4.74, 1.58], ["W", -3.15, -3.15, 0.0], ["W", -1.58, -1.57, -1.57], ["W", -9.48, -12.61, 9.47], ["W", -7.89, -11.02, 7.88], ["W", -6.31, -9.45, 6.32], ["W", -4.73, -7.87, 4.73], ["W", -3.15, -6.3, 3.15], ["W", -1.58, -4.73, 1.58], ["W", -0.05, -3.12, 0.04], ["W", -1.57, -7.88, 4.73], ["W", -0.01, -6.31, 3.17], ["W", -12.61, -3.16, 3.16], ["W", -12.62, -6.31, 6.32], ["W", -11.05, -4.74, 4.84], ["W", -7.85, -4.78, 4.78], ["W", -6.27, -3.18, 3.18], ["W", -4.72, -1.58, 1.57], ["W", -0.01, -18.9, -6.3]]}, "run_times": ["relaxations with the learned potential PET-MAD, and not DFT, 4 runs (200 atoms): 24 to 32 s each on 4 vCPUs (AMD EPYC).", "PBEsol relaxation, in VASP, 4 runs (200 atoms): 775 to 1,385 s each on 32 vCPUs (AMD EPYC, Intel Xeon).", "r²SCAN single point with optical matrix elements, in VASP, 6 runs (200 atoms): 1,665 to 3,813 s each on 32 vCPUs (AMD EPYC).", "PBEsol single point with optical matrix elements, in VASP, 6 runs (200 atoms): 1,462 to 2,186 s each on 32 vCPUs (AMD EPYC, Intel Xeon).", "LDA single point with optical matrix elements, in VASP, 6 runs (200 atoms): 1,037 to 1,294 s each on 32 vCPUs (AMD EPYC, Intel Xeon)."]}